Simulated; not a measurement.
{"formula": "CuAl3P2Se2", "space_group": "P-4m2", "property": "point defect", "of": {"defect": "Al vacancy", "site": ["Al", "2f", 0.5, 0.5, 0.2558]}, "method": {"name": "HSE06 supercell at one k-point, with the atoms held where r²SCAN left them after a search in PBEsol, and corrected for its size", "program": "VASP 6.6.1, with our DFT code for the band gap and the permittivities, and pydefect 0.10.1 for the correction", "known_error": "This sort of defect wasn't checked systematically, but donors' levels deeper than 0.1 eV were 0.3 eV from measured ones on average, and anion vacancies' 0.5 eV; it binds localised holes less deeply than our study in r²SCAN, by up to 2 eV in the widest gaps."}, "notes": ["At a charge of −1 or above, the vacancy's holes can bond the anions around it in many ways. So further starting structures brought those anions together, or moved one towards the empty site. The most promising new structures, if any, were also relaxed in r²SCAN, and count where it finds them clearly lower. A still lower one isn't ruled out.", "The remaining notes are on the crystal's structure and ground state.", "r²SCAN puts Cu's and Ag's filled d levels too high, so such a compound's gap is typically 0.6 to 1.1 eV too narrow, and can close."], "caution": "Some of these results are doubtful; see the notes after them.", "structure": {"cell": {"a": 3.891, "c": 11.126}, "sites": [["Cu", "1a", 0, 0, 0], ["Al", "1d", 0, 0, 0.5], ["Al", "2f", 0.5, 0.5, 0.2558], ["P", "2g", 0, 0.5, 0.3773], ["Se", "2g", 0, 0.5, 0.8731]], "relaxed_in": "r²SCAN", "starting_structure": "a calculated one, made by putting other elements into a structure from the Materials Project or the Crystallography Open Database and relaxing it with the learned potential PET-OMat"}, "values": {"host_band_gap_eV": 1.91, "stable_charges": null, "transition_levels": [{"charges": "0/-1", "above_valence_band_eV": null, "below_conduction_band_eV": null}, {"charges": "-1/-2", "above_valence_band_eV": null, "below_conduction_band_eV": null}, {"charges": "-2/-3", "above_valence_band_eV": 1.08, "below_conduction_band_eV": 0.83}]}, "ground_state": {"method": "r²SCAN", "program": "our DFT code", "energy_above_hull_meV_per_atom": 6, "magnetic_order": "none"}, "notes_on_the_results": {"notes": ["Charges from +3 to −3 were calculated, in a supercell of 64 atoms whose images lie 11.0 Å apart. There, at one mean-value k-point, away from Γ, VASP relaxed 21 defect structures with PBEsol, and then, with r²SCAN, the best at each charge that the defect held. A relaxation stops, often at its first step in the second functional, once it is predicted to gain under 4 meV more in the first or 8 meV in the second, and that gain is counted. One that runs out of steps may have up to 50 meV left. The size correction (after Kumagai and Oba) uses a static permittivity of 9.1 to 9.2 by axis. Of two sites it is on the one that is lowest at a charge of −3, by 0.09 eV in PBEsol. Its other charges were started only there, and on another site its levels may differ.", "VASP then ran HSE06 on three of the defect's structures and on the perfect cell, with the atoms held. Those are the states that were stable in r²SCAN or might become so, and the hybrid hasn't tested any other charge. The valence-band top is the perfect cell's highest level, moved by r²SCAN's step from its k-point to the true top, and the gap of 1.9 eV is HSE06's by our DFT code.", "As the Fermi level rises through the gap, the defect's charge seems to go from 0 to −1, then −2, then −3. (0/−1) isn't settled: at a charge of 0, a further hole may well be held like the one before it, but this method can't show by how much. (−1/−2) isn't settled: at a charge of −1, a further hole may well be held like the one before it, but this method can't show by how much. (−2/−3) lies 1.08 eV above the valence-band top and 0.83 eV below the conduction-band bottom. It isn't known whether the defect can turn positive.", "Counting from the valence-band top, the study from r²SCAN's energies, in the same gap, has (0/−1) not settled; (−1/−2) not settled; (−2/−3) at 1.12 eV. That study's energy at a charge of −2 isn't plain r²SCAN's, whose self-interaction tends to spread a carrier. The trapped hole's energy is taken from its orbital, as calculated in the same structure without that carrier. Not all of that study's levels are settled.", "At a charge of −3, its 2 nearest P (at first 2.37 Å away) move about 0.15 Å inwards, and its 2 nearest Se (at first 2.42 Å away) move about 0.05 Å inwards. At a charge of −2, with one unpaired electron and 64% of the atoms' spin on one Se and two Cu, its 2 nearest P (at first 2.37 Å away) move about 0.15 Å inwards, and its 2 nearest Se (at first 2.42 Å away) move by under 0.05 Å on average.", "With self-interaction taken out, the study in r²SCAN traps a hole 1.12 eV from the valence-band top, at a charge of −2. Methods can differ by half an eV or more on such a carrier, even on one structure.", "The study in r²SCAN has these doubts, which the hybrid hasn't tested. With the Fermi level at the conduction-band bottom, Cu on Al's site and a distant vacancy of Cu together cost 2.3 eV less, so there this vacancy may turn into such a pair."]}, "run_times": {"this_property": ["Our DFT code, r²SCAN single point (8 atoms, 50 k-points): 7 s on 4 vCPUs (AMD EPYC).", "Our DFT code, HSE06 single point with band energies (8 atoms, 147 k-points, bands at 3 k-points): 71 s on 16 vCPUs (AMD EPYC).", "Our DFT code, r²SCAN single point with band energies (8 atoms, 128 k-points, bands at 4 k-points): 8 s on 4 vCPUs (AMD EPYC).", "Our DFT code, r²SCAN DFPT Γ-point phonons, permittivity and Born charges with their ground state (8 atoms, 128 k-points, further k-points of its own for the field's response): 35 s on 16 vCPUs (AMD EPYC).", "pydefect, finite-size charge corrections, 30 runs: 2 to 3 s each on 4 vCPUs, summing to 68 s.", "Its runs, timed or not, include those on the perfect crystal, and the semilocal search for the defect's structures."]}}